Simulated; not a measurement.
{"formula": "CaSiN2", "space_group": "Pbca", "property": "relaxed structure and ground state", "method": {"name": "rVV10", "program": "VASP 6.6.1", "in_general": "The crystal is relaxed with density functional theory in VASP, a plane-wave PAW code, using rVV10, a nonlocal van der Waals functional, with spin. DFT starts from a learned potential's guess (PET-MAD or PET-OMat) where that lies near the starting structure, and from the starting structure too where the guess goes far. A few collinear magnetic orders are tried wherever a moment survives, and the relaxation keeps the starting symmetry unless such an order lowers it. All this is at 0 K, for perfectly ordered crystals, without zero-point energy, spin–orbit coupling or a Hubbard U. VASP gives the energies, forces and stresses, and our own optimiser moves the atoms and the cell, with the stress corrected for the finite cutoff."}, "structure": {"cell": {"a": 5.165, "b": 10.278, "c": 14.915}, "sites": [["Ca", "8c", 0.1557, 0.2268, 0.188], ["Ca", "8c", 0.2395, 0.5069, 0.565], ["Si", "8c", 0.1838, 0.2296, 0.4374], ["Si", "8c", 0.2239, 0.5173, 0.8121], ["N", "8c", 0.0991, 0.5224, 0.2153], ["N", "8c", 0.1505, 0.7257, 0.0367], ["N", "8c", 0.1992, 0.5713, 0.4099], ["N", "8c", 0.2284, 0.1816, 0.8377]], "relaxed_in": "rVV10", "starting_structure": "a measured one from the Crystallography Open Database", "before_relaxation": {"space_group": "Pbca", "cell": {"a": 5.123, "b": 10.207, "c": 14.823}, "sites": [["Ca", "8c", 0.1538, 0.2259, 0.1876], ["Ca", "8c", 0.2414, 0.5097, 0.565], ["Si", "8c", 0.1828, 0.23, 0.4372], ["Si", "8c", 0.2265, 0.5166, 0.8121], ["N", "8c", 0.0949, 0.5226, 0.2155], ["N", "8c", 0.1495, 0.7239, 0.0354], ["N", "8c", 0.1972, 0.5732, 0.409], ["N", "8c", 0.2238, 0.1798, 0.8382]]}}, "values": {"volume_Å3_per_atom": 12.37, "density_g_per_cm3": 3.23, "formation_energy_eV_per_atom": -1.302, "band_gap_eV": 3.37, "least_direct_gap_eV": 3.37, "magnetic_order": "none"}, "measured": ["Measured at 150 K: a = 5.123 Å, b = 10.207 Å and c = 14.823 Å (Gál et al., Inorganic Chemistry, 2004; COD 4311197). The relaxed volume is 2.1% larger. In the measured cell, the relaxed fractional coordinates put every atom within 0.04 Å of its measured place."], "notes_on_the_results": {"notes": ["Relaxed CaSiN₂: space group Pbca, 64 atoms in the primitive cell, 12.37 Å³ per atom, 3.23 g/cm³", "Neighbours: Ca1 has 8 N (4 at 2.43 to 2.49 and 4 at 2.84 to 3.13 Å), 1 Ca at 3.05 Å and 2 Si at 3.07 and 3.14 Å [2 more N at 3.74 to 3.75 Å]. Ca2 has 6 N (4 at 2.41 to 2.49 and 2 at 2.82 to 3.03 Å) and 1 Si at 3.00 Å [1 more N at 3.34 Å]. Si1 and Si2 have 4 N at 1.75 to 1.78 Å [SiN₄ tetrahedron, angles 104 to 121°]. N1 and N3 have 2 Si at 1.76 to 1.78 Å (126 to 129° apart) and 4 Ca (2 at 2.41 to 2.49 and 2 at 2.84 to 3.08 Å). N2 and N4 have 2 Si at 1.75 to 1.77 Å (130 to 135° apart) and 3 Ca (2 at 2.43 to 2.49 and 1 at 2.82 to 3.13 Å). The shortest Si–Si distance is 3.16 Å.", "Formation energy: −1.302 eV per atom, from fcc Ca (space group Fm-3m), Si (space group Fd-3m) and N₂ molecules.", "Magnetism: no moments survive from a start with parallel spins.", "Band gap (rVV10): 3.37 eV, direct, at Γ. The valence bands are as high at a point near k = (0.17, 0, 0), to within 0.01 eV. Here k is in the reciprocal axes of the conventional cell."]}, "run_times": {"this_calculation": ["The learned potential PET-MAD, first guess at the structure, which DFT may not use (64 atoms): 13 s on 4 vCPUs (Intel Xeon).", "VASP, rVV10 single point, 2 runs (64 atoms): 5.5 min (6 k-points, spin-polarised, light settings) and 12 min (30 k-points) on 32 vCPUs.", "The learned potential PET-OMat, finite-difference Hessian to precondition DFT's relaxation (64 atoms): 14 s on 4 vCPUs (AMD EPYC).", "VASP, rVV10 relaxation (64 atoms, 6 k-points, 4 steps): 18 min on 32 vCPUs (AMD EPYC).", "VASP, rVV10 single point with band energies (64 atoms, 16 k-points, bands at 48 k-points): 28 min on 32 vCPUs (Intel Xeon).", "Together these used 34 vCPU-hours."]}}